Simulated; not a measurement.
{"title": "On bare bixbyite In₂O₃(111), one In atom takes 3 Me₂amd", "sort": "removal by an acid", "process": "A model of a step in thermal atomic layer etching. Materials and reagents are varied systematically, so this pair needn't be a known or workable etch.", "surface": "bare bixbyite In₂O₃(111). The reacting atom is one of the top In atoms, chosen for its low coordination. It starts with 5 O as neighbours.", "notation": "Each energy is that of its equation's right side less the left, so it's negative where energy is released. What isn't in square brackets is a gas. Me₂amd is N,N'-dimethylacetamidinate.", "series": [{"series": "On oxides, a metal atom takes 3 Me₂amd", "what_changes": "the surface", "here": "bare bixbyite In₂O₃(111)"}, {"series": "On the (111) face of a bixbyite oxide, a metal atom takes 3 Me₂amd", "what_changes": "the compound", "here": "In₂O₃"}, {"series": "On bare bixbyite In₂O₃(111), one In atom takes 3 of an anionic ligand", "what_changes": "the ligand", "here": "Me₂amd"}, {"series": "On bare bixbyite In₂O₃(111), one In atom takes one Me₂amd after another", "what_changes": "their number", "here": 3}, {"series": "On oxides, a metal atom takes as many Me₂amd as its valence", "what_changes": "the surface", "here": "bare bixbyite In₂O₃(111)"}], "method": {"slab": "The slab was cut from the bulk crystal, with 3 trilayers, of which the lowest is held. Its back is bare and relaxed. For this record DFT relaxed all but the 40 held atoms of the slab's 120 (In₄₈O₇₂), in a periodic cell of 14.32 by 14.32 Å at 120° (1.78 nm²) that is 27.5 Å high.", "dft": "Plane-wave PAW DFT in our DFT code, with a cutoff of 570 eV (around which the plane waves fade out), the Γ point alone, Gaussian smearing of 0.02 eV and a dipole correction. Each gas is one molecule in a box, at the same cutoff. Structures were converged on r²SCAN+rVV10's own forces, to 0.03 eV/Å unless a doubt says otherwise, by our optimiser, in which a learned potential only chooses the next point. Each energy is then a single point with a search for lower electronic states, magnetic ones included. The values in HSE06-D3(BJ), rev-vdW-DF2, RPBE and ωB97M-V are such single points on r²SCAN+rVV10's structures, and not those methods' own minima or saddles. RPBE has no dispersion term, so can put a state that dispersion binds, as it does a large adsorbed molecule, far too high.", "search": "Each changed surface was searched with the potential PET-MAD-S 1.6, learned from r²SCAN without spin, with D3(BJ) added, in 480 to 624 relaxations from random starts, short hot dynamics, ligands placed anew, hops of anions and hops of protons. Only forms in which every ligand is whole and bonded to the reacting atom, and no other metal atom has moved by over 1.6 Å, were counted. Those counts include a deeper search, from new starts and with more moves of anions, for the surface with 2 Me₂amd on its In atom and 2 H on its O atoms, the surface with 3 Me₂amd on its In atom and 3 H on its O atoms and the surface without its In atom and with 3 H in its place. For the surface with 2 Me₂amd on its In atom and 2 H on its O atoms, DFT also relaxed a form that was found from another start. The vacancy was also searched without the limit on moves, which gained 0.1 eV at most. Molecules' shapes and spins were searched with the learned potential OrbMol-v2. DFT relaxed the lowest one or few of each, and its own lowest is given. A lower form may exist.", "crystal": "The bulk crystal is In₂O₃ in the space group Ia-3, relaxed in r²SCAN+rVV10, with a 3×3×3 mesh of k-points."}, "known_errors": ["This sort missed our check against whether acetylacetone etches oxide powders continuously, a little or not at all, which tests only an order. Over 9 cases, the energy of an atom's whole removal from one flat face in r²SCAN+rVV10 put 7 of 20 like pairs (35%) in the measured order, where the mark was 75% and chance gives 50%. So these energies alone don't tell which oxides an acid etches. No other acid was tested. Split afterwards, 4 of 6 pairs of one valence were right, but only 3 of the other 14. The likely reason is that these energies lack the entropy of the gas that is used up, and so favour a metal that takes more ligands.", "A search with twice the effort and another seed led DFT to a form of one of the changed surfaces over 0.1 eV lower in 11 of 46 repeated cases (by up to 1.33 eV). Those repeats were made without any deeper search. On halides, slabs with 1.5 to 2.1 times the atoms changed 12 cases' energies by 0.076 eV on average (2.1% of their mean size), and by at most 0.22. VASP, on the same structures and where it found the same total moments, changed 26 cases' energies by 0.035 eV on average (1.3% of their mean size), and by at most 0.18. A finer k-mesh changed 24 cases' energies by 0.007 eV on average (0.2% of their mean size), and by at most 0.08.", "With two or more ligands on the atom, one search alone can miss a far lower form. ", "Molecules and crystals passed our check of the changes between like cases, against measured or tabulated enthalpies, which include the vibrations that these energies lack. r²SCAN+rVV10's mean errors, with their shares of the enthalpies' mean size, were 0.17 eV (5%) for 19 sublimations of halides, 0.10 eV (9%) for 13 gaseous dimers and adducts, 0.31 eV (33%) for 9 gas reactions that each exchange two to four F for Cl (half of it from InF₃ alone) and 0.33 eV (35%) for 4 reactions that form gaseous acetylacetonates. In the first two groups its values mostly lie above the enthalpies. On r²SCAN+rVV10's structures the four shares were 4, 8, 50 and 52% in HSE06-D3(BJ); 11, 10, 39 and 46% in rev-vdW-DF2; 43, 42, 41 and 53% in RPBE; 4, 5, 35 and 24% in ωB97M-V.", "Energies are electronic ones, extrapolated to no smearing, with no zero-point, thermal or entropy terms and no spin–orbit coupling. They hold for this slab and coverage, and the slab's size wasn't varied for this case.", "These are differences between minima. No barrier was calculated, nor any decomposition of the ligands, and each gas is the one written molecule, though some would condense or form larger ones."], "values": [{"quantity": "energy to take up the last ligand from its acid", "definition": "[the surface with 2 Me₂amd on its In atom and 2 H on its O atoms] + H(Me₂amd) → [the surface with 3 Me₂amd on its In atom and 3 H on its O atoms]", "eV": {"r²SCAN+rVV10": -0.82, "HSE06-D3(BJ)": -0.82, "rev-vdW-DF2": -0.59, "RPBE": 0.72}, "agreement": "The 3 methods with dispersion agree on the sign, and span 0.23 eV, or 28% of r²SCAN+rVV10's value. RPBE, without dispersion, has the opposite sign to r²SCAN+rVV10."}, {"quantity": "energy for the atom to leave with its ligands", "definition": "[the surface with 3 Me₂amd on its In atom and 3 H on its O atoms] → [the surface without its In atom and with 3 H in its place] + In(Me₂amd)₃", "eV": {"r²SCAN+rVV10": 3.46, "HSE06-D3(BJ)": 3.35, "rev-vdW-DF2": 2.61, "RPBE": -0.96}, "agreement": "The 3 methods with dispersion agree on the sign, and span 0.85 eV, or 25% of r²SCAN+rVV10's value. RPBE, without dispersion, has the opposite sign to r²SCAN+rVV10."}, {"quantity": "energy of the whole removal from this site", "definition": "[the starting surface] + 3 H(Me₂amd) → [the surface without its In atom and with 3 H in its place] + In(Me₂amd)₃", "eV": {"r²SCAN+rVV10": -0.04, "HSE06-D3(BJ)": -0.05, "rev-vdW-DF2": 0.02, "RPBE": 0.35, "ωB97M-V": 0.02}, "agreement": "The 4 methods with dispersion lie on both sides of zero, and span 0.07 eV. RPBE, without dispersion, has the opposite sign to r²SCAN+rVV10."}, {"quantity": "energy of the whole removal from the bulk crystal", "definition": "[one In atom's share of the bulk crystal] + 3 H(Me₂amd) → In(Me₂amd)₃ + 1.5 H₂O", "eV": {"r²SCAN+rVV10": 1.19, "HSE06-D3(BJ)": 1.09, "rev-vdW-DF2": 0.94, "RPBE": 0.67, "ωB97M-V": 1.2}, "agreement": "The 4 methods with dispersion agree on the sign, and span 0.26 eV, or 22% of r²SCAN+rVV10's value. RPBE, without dispersion, has the same sign as r²SCAN+rVV10."}], "notes": ["In the search for the surface with 2 Me₂amd on its In atom and 2 H on its O atoms, the learned potential met a form 0.74 eV below the given one, in which a ligand was no longer bonded to the reacting atom, and which DFT didn't calculate. That form was passed over, so the state may be metastable.", "In the search for the surface with 3 Me₂amd on its In atom and 3 H on its O atoms, the learned potential met a form 1.34 eV below its own lowest, in which a ligand was no longer bonded to the reacting atom, and which DFT didn't calculate. That form was passed over, so the state may be metastable."], "states": {"about": "All of these are r²SCAN+rVV10's, unless a key names another method. An atom's number is its place in the cell, and a bonded neighbour is any atom within about 1.3 times the sum of the covalent radii. A slab's gap and edges are those of the whole thin slab at its k-points, surface states and underside included, so they aren't the material's own. Where a molecule has no bound empty level, its LUMO is a state of its box. The dipole is the whole cell's, and is positive where its positive end is on top. Numbers differ from state to state. Positions are those of the reacting atom, its ligands and their bonded neighbours, or of the atoms around a vacancy, with the vacuum along +z.", "each": [{"state": "the starting surface", "formula": "In₄₈O₇₂", "bonded_neighbours_Å": {"In107": "O116 2.10, O78 2.13, O109 2.13, O110 2.15, O89 2.30"}, "bonds_that_tie_it_to_the_surface_Å": {"In107": [2.1, 2.13, 2.13, 2.15, 2.3]}, "bader_charges_e": {"In107": 1.91}, "gap_eV": {"r²SCAN+rVV10": 1.42, "HSE06-D3(BJ)": 2.39}, "band_edges_from_the_vacuum_eV": {"r²SCAN+rVV10": {"highest_filled": -6.51, "lowest_empty": -5.09}, "HSE06-D3(BJ)": {"highest_filled": -7.19, "lowest_empty": -4.8}}, "dipole_e_Å": 0.0, "positions_Å": "O78 5.51 3.12 10.99; O89 3.23 4.23 12.35; In107 5.17 3.21 13.09; O109 6.97 2.15 13.48; O110 5.53 5.29 13.48; O116 3.66 1.83 13.58"}, {"state": "the surface with 2 Me₂amd on its In atom and 2 H on its O atoms", "formula": "In₄₈C₈H₂₀N₄O₇₂", "other_starts_relaxed_by_dft_lie_higher_by_eV": [0.52], "bonded_neighbours_Å": {"In107": "O116 2.07, O110 2.13, O109 2.25, O89 2.33, N127 2.27, N138 2.53", "H121": "O120 0.96", "H122": "O109 1.03"}, "bonds_that_tie_it_to_the_surface_Å": {"In107": [2.07, 2.13, 2.25, 2.33]}, "ligands'_bonds_to_metal_atoms_Å": ["Me₂amd: N123–In99 2.25, N127–In107 2.27", "Me₂amd: N138–In105 2.48, N138–In107 2.53, N142–In102 2.26"], "rise_from_its_starting_place_Å": 0.67, "bader_charges_e": {"In107": 1.94, "N123": -1.24, "N127": -1.25, "N138": -1.25, "N142": -1.29, "sum over the ligands": -1.19}, "gap_eV": {"r²SCAN+rVV10": 1.14, "HSE06-D3(BJ)": 1.93}, "dipole_e_Å": 1.11}, {"state": "the surface with 3 Me₂amd on its In atom and 3 H on its O atoms", "formula": "In₄₈C₁₂H₃₀N₆O₇₂", "other_starts_relaxed_by_dft_lie_higher_by_eV": [0.02, 0.19, 0.24], "bonded_neighbours_Å": {"In107": "O116 2.08, O109 2.19, N125 2.20, N138 2.25, N154 2.26", "H136": "O109 1.03", "H137": "O110 0.97", "H153": "O119 0.96"}, "bonds_that_tie_it_to_the_surface_Å": {"In107": [2.08, 2.19]}, "ligands'_bonds_to_metal_atoms_Å": ["Me₂amd: N121–In99 2.23, N125–In107 2.20", "Me₂amd: N138–In107 2.25, N142–In106 2.24", "Me₂amd: N154–In107 2.26, N158–In105 2.30"], "rise_from_its_starting_place_Å": 1.73, "bader_charges_e": {"In107": 1.88, "N121": -1.27, "N125": -1.28, "N138": -1.28, "N142": -1.26, "N154": -1.26, "N158": -1.26, "sum over the ligands": -1.75}, "gap_eV": {"r²SCAN+rVV10": 1.0, "HSE06-D3(BJ)": 1.82}, "band_edges_from_the_vacuum_eV": {"r²SCAN+rVV10": {"highest_filled": -4.58, "lowest_empty": -3.58}, "HSE06-D3(BJ)": {"highest_filled": -5.12, "lowest_empty": -3.29}}, "dipole_e_Å": 1.4, "positions_Å": "In99 7.10 -0.06 12.97; In105 1.99 2.88 13.21; In106 8.93 2.86 13.22; In107 5.32 2.36 14.82; O109 6.69 2.15 13.13; O110 5.50 5.48 13.31; O116 3.68 1.71 13.72; O119 -0.02 1.95 14.07; N121 7.62 -0.37 15.11; C122 8.75 -1.26 15.33; C123 6.63 -0.38 16.00; C124 6.65 -1.41 17.10; N125 5.62 0.48 15.92; C126 4.34 0.03 16.49; H127 9.47 -1.13 14.52; H128 8.47 -2.32 15.36; H129 9.30 -1.04 16.26; H130 5.93 -1.19 17.88; H131 7.64 -1.49 17.54; H132 6.40 -2.40 16.69; H133 4.11 -0.99 16.18; H134 4.32 0.08 17.59; H135 3.55 0.67 16.11; H136 6.20 2.50 12.30; H137 5.47 4.68 12.77; N138 6.69 3.94 15.65; C139 6.15 5.21 16.11; C140 7.92 3.60 16.02; C141 8.63 4.33 17.14; N142 8.54 2.59 15.41; C143 9.67 2.00 16.12; H144 5.16 5.35 15.69; H145 6.07 5.29 17.20; H146 6.77 6.06 15.77; H147 8.74 3.66 18.00; H148 8.11 5.22 17.47; H149 9.63 4.60 16.81; H150 9.37 1.66 17.12; H151 10.01 1.12 15.57; H152 10.54 2.66 16.21; H153 -0.15 1.91 15.02; N154 3.90 3.18 16.38; C155 4.50 2.98 17.69; C156 2.78 3.90 16.32; C157 2.35 4.67 17.55; N158 2.02 4.00 15.22; C159 0.79 4.77 15.36; H160 5.32 2.27 17.60; H161 4.91 3.89 18.14; H162 3.78 2.55 18.41; H163 1.58 4.12 18.11; H164 1.93 5.63 17.29; H165 3.18 4.84 18.23; H166 0.95 5.86 15.31; H167 0.10 4.48 14.57; H168 0.25 4.57 16.29"}, {"state": "H(Me₂amd)", "formula": "C₄H₁₀N₂", "other_starts_relaxed_by_dft_lie_higher_by_eV": [0.05], "bonded_neighbours_Å": {"H1": "N2 1.00"}, "bader_charges_e": {"H1": 0.39, "N6": -1.24}}, {"state": "the surface without its In atom and with 3 H in its place", "formula": "In₄₇H₃O₇₂", "other_starts_relaxed_by_dft_lie_higher_by_eV": [0.07, 0.17], "bonded_neighbours_Å": {"H120": "O108 1.00", "H121": "O109 0.97", "H122": "O115 0.96", "O108": "H120 1.00, In106 2.19, In99 2.20", "O78": "In60 2.15, In55 2.18, In63 2.21", "O89": "In102 2.10, In105 2.11, In63 2.19", "O109": "H121 0.97, In104 2.14, In102 2.18", "O115": "H122 0.96, In93 2.16, In105 2.16"}, "gap_eV": {"r²SCAN+rVV10": 1.46, "HSE06-D3(BJ)": 2.44}, "dipole_e_Å": 0.03, "positions_Å": "O78 5.58 3.09 11.04; O89 3.15 4.25 12.43; O108 6.95 2.18 13.29; O109 5.50 5.57 13.58; O115 3.37 1.67 13.91; H120 6.40 2.57 12.55; H121 5.46 4.63 13.36; H122 4.22 2.13 13.91"}, {"state": "In(Me₂amd)₃", "formula": "InC₁₂H₂₇N₆", "bonded_neighbours_Å": {"In1": "N2 2.24, N36 2.24, N17 2.24, N32 2.25, N21 2.25, N6 2.25, C34 2.67, C19 2.67, C4 2.67"}, "bader_charges_e": {"In1": 1.83, "N2": -1.3, "N6": -1.31, "N17": -1.3, "N21": -1.31, "N32": -1.3, "N36": -1.3}, "homo_lumo_gap_eV": {"r²SCAN+rVV10": 4.18, "HSE06-D3(BJ)": 4.42}, "positions_Å": "In1 10.24 10.12 10.32; N2 8.41 8.91 9.87; C3 7.55 7.87 10.37; C4 8.27 9.42 8.66; C5 7.16 9.00 7.74; N6 9.20 10.31 8.34; C7 9.19 11.05 7.10; H8 7.87 7.60 11.37; H9 6.50 8.18 10.43; H10 7.59 6.96 9.76; H11 6.19 9.18 8.22; H12 7.19 9.52 6.79; H13 7.22 7.93 7.56; H14 8.27 11.63 6.95; H15 10.02 11.77 7.12; H16 9.34 10.42 6.22; N17 11.24 8.83 11.86; C18 11.27 8.49 13.26; C19 12.09 8.32 10.99; C20 13.11 7.29 11.39; N21 11.96 8.78 9.76; C22 12.73 8.31 8.64; H23 11.07 7.43 13.44; H24 12.22 8.74 13.74; H25 10.49 9.06 13.77; H26 13.75 7.69 12.19; H27 13.74 6.99 10.56; H28 12.61 6.41 11.80; H29 12.38 8.81 7.74; H30 13.80 8.52 8.74; H31 12.62 7.23 8.47; N32 11.27 12.12 10.44; C33 12.45 12.83 10.04; C34 10.36 12.62 11.26; C35 10.40 14.02 11.80; N36 9.40 11.77 11.58; C37 8.27 12.16 12.39; H38 13.07 12.17 9.42; H39 13.07 13.15 10.88; H40 12.23 13.72 9.43; H41 10.48 14.00 12.89; H42 9.46 14.53 11.56; H43 11.23 14.59 11.40; H44 8.57 12.51 13.39; H45 7.66 12.95 11.93; H46 7.62 11.29 12.53"}, {"state": "H₂O", "formula": "H₂O", "bonded_neighbours_Å": {"H1": "O2 0.96"}, "bader_charges_e": {"H1": 0.57, "O2": -1.14}}]}, "run_times": ["r²SCAN+rVV10 relaxation in our DFT code, with the learned potential PET-MAD choosing the steps, 16 runs (120 to 168 atoms): 43 to 336 s each on 16 vCPUs (AMD EPYC, AMD EPYC 9755, Intel Xeon).", "r²SCAN+rVV10 single point in our DFT code, with a search for lower electronic states, 16 runs (120 to 168 atoms): 70 to 192 s each on 16 vCPUs (AMD EPYC, Intel Xeon, Intel Xeon 6975P-C).", "search for low forms with the learned potential PET-MAD and D3(BJ), 8 runs (122 to 168 atoms): 1,105 to 5,318 s each on 16 vCPUs (AMD EPYC, Intel Xeon).", "search for low forms with the learned potential PET-MAD and D3(BJ), 2 runs (120 to 122 atoms): 1,525 to 2,192 s each on 32 vCPUs (AMD EPYC).", "rev-vdW-DF2 single point in our DFT code, with a search for lower electronic states, 5 runs (120 to 168 atoms): 56 to 126 s each on 16 vCPUs (AMD EPYC, Intel Xeon).", "RPBE single point in our DFT code, with a search for lower electronic states, 5 runs (120 to 168 atoms): 35 to 85 s each on 16 vCPUs (AMD EPYC).", "HSE06-D3(BJ) single point in our DFT code, with a search for lower electronic states, 3 runs (120 to 152 atoms): 15 to 22 s each on one H100.", "ωB97M-V single point in our DFT code, with a search for lower electronic states, 2 runs (120 to 122 atoms): 31 to 50 s each on one H200.", "HSE06-D3(BJ) single point in our DFT code, with a search for lower electronic states (168 atoms): 546 s on 16 vCPUs (AMD EPYC).", "search for a molecule's low forms with the learned potential OrbMol-v2, 3 runs (3 to 46 atoms): 8 to 357 s each on 8 vCPUs (AMD EPYC).", "r²SCAN+rVV10 relaxation of a molecule in our DFT code, with the learned potential OrbMol-v2 choosing the steps, 4 runs (3 to 46 atoms): 14 to 99 s each on 16 vCPUs (AMD EPYC).", "r²SCAN+rVV10 single point of a molecule in our DFT code, with a search for lower electronic states, 3 runs (3 to 16 atoms): 32 to 47 s each on 8 vCPUs (AMD EPYC).", "rev-vdW-DF2 single point of a molecule in our DFT code, with a search for lower electronic states, 2 runs (3 to 16 atoms): 18 to 47 s each on 8 vCPUs (AMD EPYC).", "RPBE single point of a molecule in our DFT code, with a search for lower electronic states, 2 runs (3 to 16 atoms): 11 to 29 s each on 8 vCPUs (AMD EPYC).", "HSE06-D3(BJ) single point of a molecule in our DFT code, with a search for lower electronic states, 2 runs (16 to 46 atoms): 27 to 402 s each on 16 vCPUs (AMD EPYC, Intel Xeon).", "ωB97M-V single point of a molecule in our DFT code, with a search for lower electronic states (16 atoms): 129 s on 16 vCPUs (AMD EPYC).", "HSE06-D3(BJ) single point in our DFT code, with a search for lower electronic states (122 atoms): 17 s on one H200.", "ωB97M-V single point in our DFT code, with a search for lower electronic states (122 atoms): 39 s on one H100.", "r²SCAN+rVV10 single point of a molecule in our DFT code, with a search for lower electronic states (46 atoms): 94 s on 16 vCPUs (AMD EPYC).", "rev-vdW-DF2 single point of a molecule in our DFT code, with a search for lower electronic states (46 atoms): 49 s on 16 vCPUs (AMD EPYC).", "RPBE single point of a molecule in our DFT code, with a search for lower electronic states (46 atoms): 24 s on 16 vCPUs (AMD EPYC).", "a run of our DFT code that needed more memory (46 atoms): 141 s on 16 vCPUs (AMD EPYC).", "ωB97M-V single point of a molecule in our DFT code, with a search for lower electronic states (46 atoms): 535 s on 32 vCPUs (AMD EPYC 9755).", "HSE06-D3(BJ) single point of a molecule in our DFT code, with a search for lower electronic states (3 atoms): 20 s on 8 vCPUs (AMD EPYC).", "ωB97M-V single point of a molecule in our DFT code, with a search for lower electronic states (3 atoms): 66 s on 8 vCPUs (AMD EPYC).", "r²SCAN+rVV10 single point of the bulk crystal in our DFT code, with a search for lower electronic states (40 atoms): 20 s on 16 vCPUs (AMD EPYC).", "rev-vdW-DF2 single point of the bulk crystal in our DFT code, with a search for lower electronic states (40 atoms): 20 s on 16 vCPUs (Intel Xeon).", "RPBE single point of the bulk crystal in our DFT code, with a search for lower electronic states (40 atoms): 14 s on 16 vCPUs (Intel Xeon).", "HSE06-D3(BJ) single point of the bulk crystal in our DFT code, with a search for lower electronic states (40 atoms): 23 s on one H100.", "ωB97M-V single point of the bulk crystal in our DFT code, with a search for lower electronic states (40 atoms): 45 s on one H200."]}